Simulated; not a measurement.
{"title": "Selective deposition: binding and first reactions of AlMe₃ [trimethylaluminium] on methylated amorphous SiO₂ (a model of SiOCH), with 2.8 Si–CH₃ and 1.4 OH per nm²", "notation": "A star marks what is bound to the surface. Me is methyl.", "series": [{"series": "Selective deposition: AlMe₃ [trimethylaluminium] on each surface", "what_changes": "the surface"}, {"series": "Selective deposition: each precursor on methylated amorphous SiO₂ (a model of SiOCH), with 2.8 Si–CH₃ and 1.4 OH per nm²", "what_changes": "the precursor"}], "method": {"slab": "The slab was cut from a glass that the learned potential PET-MAD-S 1.6 quenched from the melt, and that r²SCAN+rVV10 relaxed to zero stress. Its lower part is held, and the cut bonds there are capped with H or OH. That potential chose which silanols to condense, and CH₃ then took the place of four of the six OH that were left. One OH lies in the open, and the other is sheltered, on a Si that also bears a CH₃. r²SCAN+rVV10 relaxed that, and found none of a learned potential's annealed forms lower. For this record DFT relaxed all but the 34 held atoms of the slab's 109 (Si₂₉C₄H₂₀O₅₆), in a periodic cell of 12.05 by 12.04 Å at 91° (1.45 nm²) that is 30 Å high.", "dft": "Plane-wave PAW DFT, with a cutoff of 540 eV (around which the plane waves fade out), the Γ point alone, Gaussian smearing of 0.01 eV and a dipole correction. Each gas is one molecule in a box, at the same cutoff. Structures were converged on r²SCAN+rVV10's own forces, to 0.03 eV/Å unless a doubt says otherwise, by our optimiser, in which a learned potential only chooses the next point. Each energy is then a single point with a search for lower electronic states, magnetic ones included. The values in HSE06-D3(BJ), optB88-vdW, rev-vdW-DF2 and ωB97M-V are such single points on r²SCAN+rVV10's structures, and not those methods' own minima or saddles.", "search_for_poses": "Poses of the whole molecule were proposed by the learned potential PET-MAD-S 1.6.0 and another learned potential, from 240 starts and by brief heating. DFT relaxed 7 of the lowest. The bound state is the lowest that stayed whole, of those and of the reactions' own starts, and a lower one may exist.", "search_for_reactions": "The sorts of reaction were chosen by rule, from the molecule's groups and the face's sites. Each was searched with the potential PET-MAD (PET-MAD-S 1.6, learned from r²SCAN without spin), with D3(BJ) added, from many docked starts at a few sites of each kind and from the lowest poses, by climbing from half-made bonds and by driving them. A second search with a learned potential proposed further paths. DFT followed the likeliest paths of the likeliest sorts, going by their tops and by how firmly their products are held. A product is its own path's, and a lower one may lie at another site. A saddle has a negative curvature in DFT, and was followed down on both sides. No barrier was searched for between the gas, the bound state and a path's own start. A lower path, or another reaction altogether, may exist.", "warnings": "The optimiser's points go through the program's interface for dynamics, which can warn of a trajectory's energy whenever the search jumps to an unrelated structure. A real change of electronic state at a given structure shows against its single point, and is then listed as a doubt.", "states": "All of these are r²SCAN+rVV10's, unless a key names another method. An atom's number is its place in the cell, and a bonded neighbour is any atom within about 1.3 times the sum of the covalent radii, which at a saddle can be a mere contact. Energies count from the surface before the step, with any arriving gas far away. An imaginary wavenumber is from DFT's curvature along a direction that the optimiser's model gave, so its size is a lower limit. A slab's gap and edges are those of the whole thin slab at its k-points, surface states and underside included, so they aren't the material's own. Where a molecule has no bound empty level, its LUMO is a state of its box. The dipole is the whole cell's, and is positive where its positive end is on top. Lists of vibrations hold the other atoms still, and so can give a smaller imaginary one. Positions are those of the molecule and the atoms that hold it, with the vacuum along +z."}, "known_errors": ["This method's transition states missed our check against measurements: r²SCAN+rVV10 put 18 of 19, mostly of small molecules on silicon and metals, lower against the gas than experiments do, and was off by 0.38 eV on average (76% of their mean size, or 3.7 decades in a rate at 250 °C), and rev-vdW-DF2 by 0.30 eV (59%). A second check judged r²SCAN+rVV10's mean errors by pass marks that we fixed beforehand. Its measurements are mostly of small molecules, and its desorptions mostly of weakly bound ones, near 200 K. The 55 free-energy barriers to desorption from metals were 22% off, mostly too high, which passes, but is no better than guessing one value for all (rev-vdW-DF2 was 30% off, mostly too low, and misses). Without Au and Ag r²SCAN+rVV10's error is 32%, which would miss. The 31 on bare oxides and graphite were 18% off, which passes (rev-vdW-DF2 was 29% off, and misses). The 20 prefactors of desorption were 1.5 decades off, mostly too high, which only just passes, but is no better than guessing one value for all. The 16 free-energy barriers to a first reaction on metals were 26% off, mostly too low, which misses (rev-vdW-DF2 was 26% off, mostly too low, and misses). The 14 free-energy barriers to a layer's decomposition on metals were 51% off, mostly too high, which misses, and is no better than guessing one value for all (rev-vdW-DF2 was 50% off, and misses). The worst was four times too high, in a perfect layer that left its fragments no free site, and 3 more layers gave no value. The 10 chances that a precursor reacts at a collision were 4.2 decades off, too high in 8, which misses, and is no better than guessing one value for all (rev-vdW-DF2 was 4.0 decades off, too high in 8, and misses). About half of those references are our estimates from the dose that saturates a face, whereas the calculation is for its best site. The 12 chances that H₂ or CH₄ reacts at a collision with a metal were 1.6 decades off, too high in 12, which passes (rev-vdW-DF2 was 1.0 decades off, too high in 10, and passes). The 43 full layers' densities were 27% off, which misses. On metals the outcome was right for 42 of 43 molecules that react on heating, and 18 of 27 that leave whole, which misses. Another 5 of its slowest cases hadn't ended. No rate was checked for a precursor of Mo, Ru or Hf, on a native oxide, or for any precursor on a layer.", "In r²SCAN+rVV10, 39 bound states moved by 0.02 eV on average (1% of the binding), and by 0.2 eV at most. The tops of 34 fastest reactions moved by 0.11 eV (11% of the barrier): four were lower by 0.1 to 0.5 eV, and three were higher, the worst by 0.8 and 1.2 eV. Once a slower reaction's top fell by 0.5 eV, which made it the fastest. Both searches share their potentials and their rules for sites, so they can miss the same path.", "Outside the rates, energies are electronic ones, extrapolated to no smearing, with no zero-point, thermal or entropy terms and no spin–orbit coupling. They hold for this slab and coverage, and the slab's size wasn't varied for this case.", "The face is one ideal slab, without steps, defects or impurities other than any that its description names, and it carries one such molecule in each cell.", "These are calculated steps on ideal slabs, and no forecast of whether or where a film grows, even where the methods agree. A rule that we built on such steps called 22 of 50 published cases of selective deposition rightly (44%), where always saying “no selectivity” gets 25.", "The SiOCH slab may not be in its lowest form. "], "doubts": ["This is one patch of 1.5 nm² of one glass, whose sites differ from each other and from other patches'. It has strained small rings, and hollows about 5 Å deep. Its methyls are all on top, where a real low-k film also has them inside, and often pores."], "binding": {"value": {"quantity": "adsorption energy, which is negative where it binds. With its sign turned it's the barrier to desorption, if none lies in the way of adsorption", "eV": {"r²SCAN+rVV10": -1.02, "HSE06-D3(BJ)": -1.03, "optB88-vdW": -1.03, "rev-vdW-DF2": -0.86, "ωB97M-V": -1.01}, "agreement": "The slab's 5 methods with dispersion agree on the sign, and span 0.17 eV, or 17% of r²SCAN+rVV10's value."}, "relaxed_poses_above_the_lowest_in_r²SCAN+rVV10_eV": "0.00, 0.00, 0.00, 0.00, 0.13, 0.30, 0.30. These are the relaxations' own energies, before any search for a lower magnetic state.", "held_by": "1 bond between its Al and the face's O", "shortest_distances_Å": {"its Al to the face's O": 2.04}, "states": {"the surface alone": {"bonded_neighbours_Å": {"Si75": "O73 1.61, O80 1.62, O64 1.62, O89 1.65", "O80": "Si75 1.62, Si79 1.66"}, "bader_charges_e": {"Si75": 3.35, "O80": -1.68}, "gap_eV": {"r²SCAN+rVV10": 6.29, "HSE06-D3(BJ)": 7.33}, "band_edges_from_the_vacuum_eV": {"r²SCAN+rVV10": {"highest_filled": -7.73, "lowest_empty": -1.43}, "HSE06-D3(BJ)": {"highest_filled": -8.57, "lowest_empty": -1.24}}, "dipole_e_Å": -0.13}, "the free molecule": {"bonded_neighbours_Å": {"Al110": "C111 1.95, C115 1.95, C119 1.95"}, "bader_charges_e": {"Al110": 2.35}, "homo_lumo_gap_eV": {"r²SCAN+rVV10": 5.74, "HSE06-D3(BJ)": 6.4}}, "the bound molecule": {"bonded_neighbours_Å": {"Si75": "O73 1.61, O64 1.61, O89 1.64, O80 1.66", "O80": "Si75 1.66, Si79 1.71, Al110 2.04", "Al110": "C111 1.96, C119 1.97, C115 1.98, O80 2.04"}, "bader_charges_e": {"Si75": 3.35, "O80": -1.72, "Al110": 2.41, "sum over the atoms from the gas": 0.05}, "gap_eV": {"r²SCAN+rVV10": 4.38, "HSE06-D3(BJ)": 5.21}, "dipole_e_Å": -0.49}}, "vibrations": {"method": "r²SCAN+rVV10, harmonic, with imaginary wavenumbers written as negative", "moving_atoms": "C3H9AlO", "zero_point_energy_less_the_reactants_eV": 0.07, "wavenumbers_per_cm": [3088, 3081, 3074, 3070, 3068, 3061, 2995, 2993, 2984, 1463, 1454, 1452, 1446, 1443, 1442, 1215, 1213, 1167, 791, 772, 728, 722, 662, 643, 603, 596, 583, 565, 530, 364, 232, 212, 198, 151, 150, 130, 119, 115, 108, 86, 64, 33]}, "positions_Å": "O64 12.22 9.31 13.38; O73 14.31 9.49 14.86; Si75 13.19 8.46 14.35; Si79 11.30 6.38 14.91; O80 12.14 7.77 15.45; O89 13.97 7.16 13.74; Al110 12.04 8.36 17.40; C111 13.79 7.73 18.03; H112 13.88 6.64 18.00; H113 13.97 8.02 19.07; H114 14.62 8.14 17.44; C115 11.78 10.29 17.07; H116 12.62 10.75 16.53; H117 11.64 10.84 18.01; H118 10.86 10.39 16.48; C119 10.38 7.52 18.08; H120 10.21 7.93 19.08; H121 9.51 7.79 17.48; H122 10.38 6.44 18.20"}, "reactions": [{"sort": "exchange of its Me with the face's O–H", "equation": "O–H* + AlMe₃ → O–AlMe₂* + CH₄", "reacting_bonds": {"where_the_path's_search_began": "at an OH bonded to one Si, with that group's own hydrogen", "bonds_to_form": ["H107–C115", "Al110–O106"], "bonds_to_break": ["O106–H107", "Al110–C115"]}, "outcome": "One saddle was found on the path.", "values": [{"quantity": "barrier, from the bound molecule to the highest saddle", "eV": {"r²SCAN+rVV10": 0.4, "HSE06-D3(BJ)": 0.39, "optB88-vdW": 0.37, "rev-vdW-DF2": 0.35, "ωB97M-V": 0.53}, "agreement": "The slab's 5 methods with dispersion span 0.18 eV, or 45% of r²SCAN+rVV10's value."}, {"quantity": "energy of the highest saddle, from the reactants apart", "eV": {"r²SCAN+rVV10": -0.62, "HSE06-D3(BJ)": -0.64, "optB88-vdW": -0.66, "rev-vdW-DF2": -0.51, "ωB97M-V": -0.48}, "agreement": "The slab's 5 methods with dispersion agree on the sign, and span 0.18 eV, or 29% of r²SCAN+rVV10's value."}, {"quantity": "reaction energy with all the products on the surface, from the reactants apart", "eV": {"r²SCAN+rVV10": -2.3, "HSE06-D3(BJ)": -2.31, "optB88-vdW": -2.4, "rev-vdW-DF2": -2.18, "ωB97M-V": -2.3}, "agreement": "The slab's 5 methods with dispersion agree on the sign, and span 0.22 eV, or 10% of r²SCAN+rVV10's value."}, {"quantity": "reaction energy with the by-product in the gas, from the reactants apart", "eV": {"r²SCAN+rVV10": -2.12, "HSE06-D3(BJ)": -2.14, "optB88-vdW": -2.23, "rev-vdW-DF2": -2.06, "ωB97M-V": -2.12}, "agreement": "The slab's 5 methods with dispersion agree on the sign, and span 0.17 eV, or 8% of r²SCAN+rVV10's value."}, {"quantity": "desorption energy of the by-product, which includes the surface's relaxation afterwards, with no barrier searched for", "eV": {"r²SCAN+rVV10": 0.18, "HSE06-D3(BJ)": 0.17, "optB88-vdW": 0.18, "rev-vdW-DF2": 0.13, "ωB97M-V": 0.18}, "agreement": "The slab's 5 methods with dispersion agree on the sign, and span 0.05 eV, or 28% of r²SCAN+rVV10's value."}], "states": [{"state": "the path's start", "is": "a minimum", "energy_eV": -0.85, "lengths_Å": {"H107–C115": 2.39, "Al110–O106": 2.05, "O106–H107": 0.97, "Al110–C115": 1.99}, "bonded_neighbours_Å": {"O106": "H107 0.97, Si71 1.66, Al110 2.05", "H107": "O106 0.97", "Al110": "C119 1.96, C111 1.97, C115 1.99, O106 2.05", "C115": "H118 1.10, H116 1.10, H117 1.10, Al110 1.99"}, "bader_charges_e": {"O106": -1.5, "H107": 0.63, "Al110": 2.41, "C115": -0.7, "sum over the atoms from the gas": 0.02}, "gap_eV": {"r²SCAN+rVV10": 4.15, "HSE06-D3(BJ)": 4.98}, "dipole_e_Å": -0.46}, {"state": "the saddle", "is": "a saddle", "energy_eV": -0.62, "lengths_Å": {"H107–C115": 1.57, "Al110–O106": 1.92, "O106–H107": 1.12, "Al110–C115": 2.1}, "angles_deg": {"O106–H107–C115": 151, "Al110–C115–H107": 58, "H107–O106–Al110": 69, "C115–Al110–O106": 81}, "imaginary_wavenumber_per_cm": 841, "bonded_neighbours_Å": {"O106": "H107 1.12, Si71 1.62, Al110 1.92", "H107": "O106 1.12, Al110 1.85", "Al110": "H107 1.85, O106 1.92, C119 1.95, C111 1.96, C115 2.10", "C115": "H116 1.09, H118 1.10, H117 1.10, Al110 2.10"}, "bader_charges_e": {"O106": -1.57, "H107": 0.54, "Al110": 2.42, "C115": -0.67}, "gap_eV": {"r²SCAN+rVV10": 4.7, "HSE06-D3(BJ)": 5.53}, "dipole_e_Å": -0.2}, {"state": "the path's end", "is": "a minimum", "energy_eV": -2.3, "lengths_Å": {"H107–C115": 1.09, "Al110–O106": 1.71, "O106–H107": 2.66, "Al110–C115": 3.06}, "bonded_neighbours_Å": {"O106": "Si71 1.59, Al110 1.71", "H107": "C115 1.09", "Al110": "O106 1.71, C119 1.94, C111 1.94", "C115": "H116 1.09, H117 1.09, H107 1.09, H118 1.09"}, "bader_charges_e": {"O106": -1.7, "H107": 0.01, "Al110": 2.42, "C115": -0.03}, "gap_eV": {"r²SCAN+rVV10": 5.21, "HSE06-D3(BJ)": 6.03}, "dipole_e_Å": 0.06}, {"state": "the surface after the step", "is": "a minimum", "lengths_Å": {"Al110–O106": 1.71}, "bonded_neighbours_Å": {"O106": "Si71 1.59, Al110 1.71", "Al110": "O106 1.71, C119 1.94, C111 1.94"}, "bader_charges_e": {"O106": -1.7, "Al110": 2.41}, "gap_eV": {"r²SCAN+rVV10": 5.24, "HSE06-D3(BJ)": 6.06}, "band_edges_from_the_vacuum_eV": {"r²SCAN+rVV10": {"highest_filled": -6.57, "lowest_empty": -1.34}, "HSE06-D3(BJ)": {"highest_filled": -7.19, "lowest_empty": -1.13}}, "dipole_e_Å": -0.03}, {"state": "the leaving gas", "is": "a molecule of CH₄", "lengths_Å": {"H107–C115": 1.09}, "bonded_neighbours_Å": {"H107": "C115 1.09", "C115": "H116 1.09, H118 1.09, H107 1.09, H117 1.09"}, "bader_charges_e": {"H107": 0.0, "C115": 0.02}, "homo_lumo_gap_eV": {"r²SCAN+rVV10": 9.73, "HSE06-D3(BJ)": 10.18}}], "vibrations_at_its_top": {"method": "r²SCAN+rVV10, harmonic, with imaginary wavenumbers written as negative", "moving_atoms": "C3H10AlO", "zero_point_energy_less_the_reactants_eV": -0.02, "wavenumbers_per_cm": [3095, 3089, 3084, 3073, 3065, 3045, 3002, 2996, 2989, 1983, 1452, 1448, 1446, 1442, 1437, 1432, 1238, 1217, 1214, 1082, 941, 768, 710, 707, 692, 613, 584, 581, 523, 494, 398, 322, 239, 208, 178, 172, 128, 124, 109, 100, 87, 68, 47, 29, -813]}, "positions_Å": {"the saddle": "Si71 10.30 0.68 14.48; O106 11.19 0.79 15.83; H107 11.02 1.48 16.70; Al110 12.80 1.02 16.85; C111 14.10 2.07 15.84; H112 14.68 2.72 16.50; H113 13.63 2.73 15.09; H114 14.82 1.44 15.31; C115 11.49 2.16 18.03; H116 11.23 1.57 18.92; H117 10.62 2.78 17.80; H118 12.24 2.90 18.33; C119 13.30 -0.63 17.77; H120 13.92 -1.27 17.15; H121 13.87 -0.42 18.68; H122 12.42 -1.21 18.08", "the surface after the step": "Si71 10.35 0.70 14.51; O106 11.29 0.81 15.79; Al110 12.84 0.84 16.51; C111 14.17 2.08 15.81; H112 14.56 2.73 16.60; H113 13.78 2.72 15.01; H114 15.03 1.53 15.41; C119 13.15 -0.40 17.96; H120 13.68 -1.28 17.57; H121 13.79 0.01 18.74; H122 12.23 -0.76 18.41"}}], "rates": {"about": "Rates are by transition-state theory, from each named method's energies on r²SCAN+rVV10's structures, with a value for each temperature. The spread is the range of the methods' logarithms. rev-vdW-DF2 and optB88-vdW are close kin, so their agreement shows little. Gases are ideal, with their translation, rigid rotation, symmetry number and spin. Calculated vibrations are r²SCAN+rVV10's harmonic ones, of the whole molecule and of the surface's light atoms that it engages. A small imaginary one counts as real, and any under 50 cm⁻¹ is raised to that. Every site is taken to cover 0.2 nm², to match the calculated one, to ignore its neighbours and to trap each molecule that strikes it while it's empty. Desorption follows from that by detailed balance. “At once” marks a constant over kT/h, about 10¹³ s⁻¹, where this theory fails and no spread is given. A reaction's rate is how fast an unreacted site is converted for good, if that were its only reaction. A product can fall back until its by-product leaves, or until a further step uses it up, which is assumed to take a second. Only the time that a site spends unreacted is counted, so a rate can exceed that step's. The rate includes the wait for a molecule, so it can't exceed the collisions, and methods that all reach that limit may still differ on the barrier. Tunnelling, other conformers and a weakly bound molecule's free gliding are left out, so the spread isn't the whole error. These are single steps on an ideal face, and not rates of growth.", "celsius": [150, 250, 350, 450], "gas_pressure_Pa": 10, "log10_collisions_with_a_site_per_second": [4.5, 4.4, 4.4, 4.4], "the_whole_molecule": {"vibrations": "calculated", "entropy_of_adsorption_J_per_mol_K_at_250_C_and_1_bar": -185, "desorption": {"log10_prefactor_per_second_at_250_C": 17.9, "arrhenius_activation_energy_eV_at_250_C": {"r²SCAN+rVV10": 0.9, "rev-vdW-DF2": 0.75, "optB88-vdW": 0.91, "HSE06-D3(BJ)": 0.92, "ωB97M-V": 0.89}, "log10_rate_constant_per_second": {"r²SCAN+rVV10": [7.1, 9.2, 10.6, 11.6], "rev-vdW-DF2": [9.0, 10.7, 11.8, 12.6], "optB88-vdW": [7.0, 9.1, 10.5, 11.5], "HSE06-D3(BJ)": [6.9, 9.1, 10.5, 11.5], "ωB97M-V": [7.3, 9.3, 10.7, 11.6], "spread": [2.1, 1.6, 1.3, 1.1]}}, "log10_share_of_sites_taken_if_it_did_not_react": {"r²SCAN+rVV10": [-2.7, -4.8, -6.2, -7.2], "rev-vdW-DF2": [-4.5, -6.3, -7.4, -8.3], "optB88-vdW": [-2.5, -4.7, -6.1, -7.1], "HSE06-D3(BJ)": [-2.5, -4.6, -6.1, -7.1], "ωB97M-V": [-2.8, -4.9, -6.3, -7.3], "spread": [2.0, 1.7, 1.3, 1.2]}}, "reactions": [{"equation": "O–H* + AlMe₃ → O–AlMe₂* + CH₄", "vibrations": "calculated", "over_its_transition_state_from_the_bound_molecule": {"log10_prefactor_per_second_at_250_C": 12.7, "arrhenius_activation_energy_eV_at_250_C": {"r²SCAN+rVV10": 0.31, "rev-vdW-DF2": 0.26, "optB88-vdW": 0.27, "HSE06-D3(BJ)": 0.3, "ωB97M-V": 0.44}, "log10_rate_constant_per_second": {"r²SCAN+rVV10": [9.1, 9.8, 10.3, 10.6], "rev-vdW-DF2": [9.6, 10.2, 10.6, 10.9], "optB88-vdW": [9.5, 10.1, 10.5, 10.8], "HSE06-D3(BJ)": [9.2, 9.9, 10.3, 10.7], "ωB97M-V": [7.5, 8.5, 9.2, 9.7], "spread": [2.1, 1.7, 1.4, 1.2]}}, "log10_reverse_rate_constant_per_second": {"r²SCAN+rVV10": [-7.7, -4.2, -1.8, 0.0], "rev-vdW-DF2": [-7.6, -4.1, -1.7, 0.0], "optB88-vdW": [-8.4, -4.8, -2.3, -0.5], "HSE06-D3(BJ)": [-7.6, -4.1, -1.7, 0.1], "ωB97M-V": [-9.4, -5.5, -2.9, -1.0], "spread": [1.8, 1.4, 1.2, 1.1]}, "desorption_of_its_by_product": {"log10_prefactor_per_second_at_250_C": 13.4, "arrhenius_activation_energy_eV_at_250_C": {"r²SCAN+rVV10": 0.07, "optB88-vdW": 0.06, "HSE06-D3(BJ)": 0.06, "ωB97M-V": 0.07}, "log10_rate_constant_per_second": {"r²SCAN+rVV10": [12.6, 12.7, 12.8, 12.9], "rev-vdW-DF2": ["at once", "at once", "at once", "at once"], "optB88-vdW": [12.6, 12.8, 12.9, 12.9], "HSE06-D3(BJ)": [12.6, 12.8, 12.9, 12.9], "ωB97M-V": [12.5, 12.7, 12.8, 12.9]}}, "log10_chance_that_a_colliding_molecule_reacts_before_it_leaves": {"r²SCAN+rVV10": [0.0, -0.1, -0.5, -1.0], "rev-vdW-DF2": [-0.1, -0.6, -1.2, -1.7], "optB88-vdW": [0.0, 0.0, -0.3, -0.8], "HSE06-D3(BJ)": [0.0, -0.1, -0.4, -0.9], "ωB97M-V": [-0.2, -0.8, -1.5, -1.9], "spread": [0.2, 0.8, 1.2, 1.1]}, "log10_rate_per_site_per_second": {"r²SCAN+rVV10": [4.5, 4.3, 3.9, 3.4], "rev-vdW-DF2": [4.4, 3.8, 3.2, 2.6], "optB88-vdW": [4.5, 4.4, 4.1, 3.6], "HSE06-D3(BJ)": [4.5, 4.4, 4.0, 3.5], "ωB97M-V": [4.3, 3.6, 2.9, 2.4], "spread": [0.2, 0.8, 1.2, 1.2]}}]}, "run_times": ["placing of the adsorbate's starts, by geometry alone: 4 s on 4 vCPUs (Intel Xeon).", "relaxations with a learned potential, and not DFT, 2 runs (122 atoms): 1 to 33 s each on one shared H100.", "anneals by molecular dynamics, and relaxations with a learned potential, and not DFT, 2 runs (117 to 122 atoms): 37 to 80 s each on one shared H100.", "search for poses with the learned potential PET-MAD-S 1.6.0 and D3 (122 atoms): 1,644 s on 16 vCPUs (Intel Xeon).", "r²SCAN+rVV10 relaxation, with the learned potential PET-MAD choosing the steps, 12 runs (109 to 122 atoms): 37 to 177 s each on 16 vCPUs (AMD EPYC, Intel Xeon).", "r²SCAN+rVV10 single point, with a search for lower electronic states, 9 runs (109 to 122 atoms): 43 to 126 s each on 16 vCPUs (AMD EPYC, Intel Xeon).", "r²SCAN+rVV10 relaxation of a molecule in the DFT code, with the learned potential PET-MAD choosing the steps, 2 runs (5 to 13 atoms): 16 to 27 s each on 8 vCPUs (AMD EPYC, Intel Xeon).", "r²SCAN+rVV10 single point of a molecule in the DFT code, with a search for lower electronic states, 2 runs (5 to 13 atoms): 25 to 29 s each on 8 vCPUs (AMD EPYC, Intel Xeon).", "search for the step's paths with the learned potential PET-MAD and D3(BJ) (122 atoms): 1,175 s on 32 vCPUs (AMD EPYC).", "first guesses at the step's saddles with the learned potential PET-MAD and D3(BJ) (122 atoms): 449 s on 16 vCPUs (Intel Xeon).", "searches for saddles and their ends with a learned potential, and not DFT, 3 runs (122 atoms): 14 to 193 s each on one shared H100.", "turning groups about their bonds, with no energies: 2 s on 4 vCPUs (AMD EPYC).", "checks of the proposed structures with the learned potential PET-MAD and D3(BJ) (122 atoms): 265 s on 8 vCPUs (AMD EPYC).", "r²SCAN+rVV10 search for saddles and their ends in the DFT code, with the learned potential PET-MAD choosing the steps (122 atoms): 475 s on 32 vCPUs (AMD EPYC).", "rev-vdW-DF2 single point of a molecule in the DFT code, with a search for lower electronic states, 2 runs (5 to 13 atoms): 20 to 27 s each on 8 vCPUs (AMD EPYC, Intel Xeon).", "optB88-vdW single point of a molecule in the DFT code, with a search for lower electronic states, 2 runs (5 to 13 atoms): 19 to 27 s each on 8 vCPUs (AMD EPYC, Intel Xeon).", "HSE06-D3(BJ) single point of a molecule in the DFT code, with a search for lower electronic states, 2 runs (5 to 13 atoms): 24 to 27 s each on 8 vCPUs (AMD EPYC, Intel Xeon).", "ωB97M-V single point of a molecule in the DFT code, with a search for lower electronic states, 2 runs (5 to 13 atoms): 57 to 73 s each on 8 vCPUs (AMD EPYC, Intel Xeon).", "rev-vdW-DF2 single point, with a search for lower electronic states, 2 runs (109 to 122 atoms): 36 to 40 s each on 16 vCPUs (AMD EPYC).", "optB88-vdW single point, with a search for lower electronic states, 2 runs (109 to 122 atoms): 33 to 59 s each on 16 vCPUs (AMD EPYC).", "HSE06-D3(BJ) single point, with a search for lower electronic states (109 atoms): 15 s on one H200.", "ωB97M-V single point, with a search for lower electronic states (109 atoms): 31 s on one H200.", "rev-vdW-DF2 single points on 4 structures in the DFT code, with a search for lower electronic states (122 atoms): 154 s on 16 vCPUs (AMD EPYC).", "optB88-vdW single points on 4 structures in the DFT code, with a search for lower electronic states (122 atoms): 146 s on 16 vCPUs (AMD EPYC).", "HSE06-D3(BJ) single points on 4 structures in the DFT code, with a search for lower electronic states (122 atoms): 81 s on one H100.", "ωB97M-V single points on 4 structures in the DFT code, with a search for lower electronic states (122 atoms): 108 s on one H100.", "r²SCAN+rVV10 force constants by finite differences in the DFT code, 10 runs (109 to 122 atoms): 56 to 1,112 s each on 16 vCPUs (AMD EPYC, Intel Xeon).", "r²SCAN+rVV10 force constants by finite differences in the DFT code, 2 runs (5 to 13 atoms): 291 to 360 s each on 8 vCPUs (AMD EPYC, Intel Xeon).", "HSE06-D3(BJ) single point, with a search for lower electronic states (122 atoms): 18 s on one H100.", "ωB97M-V single point, with a search for lower electronic states (122 atoms): 407 s on 16 vCPUs (AMD EPYC)."]}